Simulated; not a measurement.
{"formula": "Cs4La3PaSe8", "space_group": "R-3m", "property": "magnetic ground state among collinear orders", "method": {"name": "r²SCAN+rVV10", "program": "dft", "known_error": "On compounds of Ce, Yb and the actinides in our tests, it told rightly whether a magnet has a net moment or is an antiferromagnet in 29 of 41, and gave moments to 30 of 43 that have no magnetic order."}, "notes": ["The moments are spins alone, and a site's is that within a sphere whose radius is about 0.4 of its atom's shortest bond.", "The values with spin–orbit coupling rest on a further run, with no atom moved and the spins started along c. All the others leave it out.", "Few compounds of Pa have been made, so a missing competing phase is likelier than usual.", "A partly filled 5f shell has several states in r²SCAN, and a calculation can end in one that is up to 0.1 eV per atom above the lowest, with another gap and another ranking of the magnetic orders.", "The moments on protactinium are the spins alone, without the orbital moment, which opposes the spin and is usually as large or larger. The real moments on protactinium, and their order, may be quite different, or they may vanish.", "r²SCAN+rVV10 can give a metal moments that are too large, or that the real one lacks, and can choose the wrong order."], "caution": "Some of these results are doubtful; see the notes after them.", "values": {"magnetic_order": "antiferromagnetic", "kind_of_order_is_decided_in_this_method": false, "net_moment_μB_per_formula_unit": 0.0, "site_moments_μB": {"La": [0.03, -0.03], "Pa": [1.29, -1.29]}, "with_spin_orbit": {"sizes_of_spin_moments_μB": {"Pa": 1.15}}, "without_it_on_the_same_k_points": {"sizes_of_spin_moments_μB": {"Pa": 1.31}}, "list_of_orders": [{"order": "the ground state's order (spins opposed in none of the Pa–Pa pairs at 8.81 Å and all at 9.76 Å)", "energy_meV_per_magnetic_atom": -0.2}, {"order": "parallel spins", "energy_meV_per_magnetic_atom": 0}, {"order": "spins opposed in 2/3 of the Pa–Pa pairs at 8.81 Å and 2/3 at 9.76 Å", "energy_meV_per_magnetic_atom": 8.3}, {"order": "spins opposed in 2/3 of the Pa–Pa pairs at 8.81 Å and 1/3 at 9.76 Å", "energy_meV_per_magnetic_atom": 8.3}]}, "structure": {"cell": {"a": 8.815, "c": 24.991}, "sites": [["Cs", "3a", 0, 0, 0], ["Cs", "9e", 0.5, 0, 0], ["La", "9d", 0.5, 0, 0.5], ["Pa", "3b", 0, 0, 0.5], ["Se", "6c", 0, 0, 0.2318], ["Se", "18h", 0.1618, 0.8382, 0.5641]], "relaxed_in": "r²SCAN+rVV10", "starting_structure": "a calculated one from the Alexandria database"}, "ground_state": {"method": "r²SCAN+rVV10", "program": "dft", "energy_above_hull_meV_per_atom": 12}, "notes_on_the_results": {"notes": ["By their coarse meshes of k-points, the list's energies can be several meV off.", "The magnetic order is undecided, since the lowest states are too close to rank with confidence. One of them has a net moment of 1.8 μB per formula unit, and the values are for another. Spins are parallel out to 8.81 Å, and opposed in all of the Pa–Pa pairs at 9.76 Å and in all at 13.15 Å. The spins form alternating (001) layers, 8.3 Å apart.", "This is the lowest state found from 11 collinear starts. The list's distances and energies, per Pa, are from rougher runs with fewer k-points, on one structure close to the final one. With the two compared states relaxed and with the full k-points, this state lies 1.7 meV per Pa below parallel spins.", "The starting structure's symmetry leaves electrons in a partly filled degenerate level, so strains that split it were tried too, and led to this state. Parallel spins weren't found with the same distortion, so the small difference between the two may hold more than a coupling of the spins.", "Spin–orbit coupling, which the search of orders leaves out, splits an f shell's levels by itself, so the real crystal may gain nothing by distorting.", "The ground state's Fermi level lies about 0.5 eV above a gap of about 2.1 eV, with 4 electrons between them for every 32 atoms. r²SCAN puts the filled 5f levels of protactinium too high and the empty ones too low, which can close a gap."]}}